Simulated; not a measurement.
{"formula": "HfTiInAl", "space_group": "P4mm", "property": "magnetic moments under pressure", "method": {"name": "r²SCAN, from cells of slightly less and more volume with the shape and atoms relaxed, at 0 K", "program": "dft", "known_error": "In our tests of r²SCAN on three strongly magnetic metals, the net moment's fall with pressure was within 12% of the measured one in two of them, but three times too small in YFe₂, and in 29 crystals whose d ln m/d ln V was 1 or more, another meta-GGA found no magnetic order in half, and typically differed by a factor of two in the rest."}, "notes": ["The values leave out spin–orbit coupling."], "caution": "The crystal's structure or ground state is in some doubt; see the notes after the results.", "structure": {"cell": {"a": 2.974, "c": 8.483}, "sites": [["Hf", "1a", 0, 0, 0], ["Ti", "1a", 0, 0, 0.4598], ["In", "1b", 0.5, 0.5, 0.7195], ["Al", "1b", 0.5, 0.5, 0.2398]], "relaxed_in": "r²SCAN", "starting_structure": "a calculated one from the Alexandria database"}, "values": {"log_moment_slope_with_log_volume": 20.7, "hydrostatic_bulk_modulus_GPa": 106}, "ground_state": {"method": "r²SCAN", "program": "dft", "energy_above_hull_meV_per_atom": 38, "magnetic_order": "ferromagnetic", "kind_of_order_is_decided_in_this_method": false}, "notes_on_the_results": {"notes": ["With 2% less and more volume (steps of 0.02 in ln V), and the shape and atoms relaxed, in the same magnetic order, the pressure changes by +2.24 and −2.02 GPa, which is a bulk modulus of 106 GPa. Each 1% of volume changes a by 0.33% and c by 0.34%.", "The integral of the spin density's size, which is 0.11 μB per atom, changes by −45.02% when squeezed and by +37.93% when stretched, so d ln m/d ln V is 20.74. The net moment changes by −0.166 and +0.130 μB per formula unit.", "The remaining notes are on the crystal's structure and ground state.", "The magnetic order is undecided, since the lowest states are too close to rank with confidence. DFT often gives a metal weak moments that the real one lacks, so this one's may not be real."]}, "run_times": {"this_property": ["r²SCAN relaxation in a fixed cell, 9 runs (4 atoms, 2,890 k-points, spin-polarised): from 31 s to 67 s (both of those: 2 steps) on 16 vCPUs (Intel Xeon), summing to 7.3 min."]}}